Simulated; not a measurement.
{"formula": "Ni2Mn3Nb(PO4)6", "space_group": "P1", "property": "effective masses", "method": {"name": "r²SCAN+U without spin–orbit coupling or phonons, as the bare bands' conductivity masses, averaged over each edge's carriers at 300 K", "program": "The DFT code and BoltzTraP2 26.3.1"}, "notes": ["A carrier's mass is the harmonic mean over directions.", "The distance to the next band is the least at one k-point, among the states within 0.1 eV of the edge.", "A density-of-states mass is that of one band with both spins which would hold as many carriers.", "The moments are held in their order, which a real crystal may have lost at 300 K. Another order, even of nearly the same energy, can halve or double a heavy mass.", "These masses can depend strongly on the U, and with the same U two codes differed by a quarter in one of our tests. Real carriers in such a crystal may hop as small polarons, which are left out.", "Coordinates of k are in the reciprocal axes of the conventional cell.", "The remaining notes are on the crystal's structure and ground state.", "In our tests on oxides, the gap in r²SCAN with a U missed measured ones by 0.5 eV on average, and was about as often too wide as too narrow.", "r²SCAN+U can choose the wrong magnetic order, or give one to a crystal that really has none.", "With a U, an order of the d orbitals can distort a crystal far more than it really does."], "caution": "Some of these results are doubtful; see the notes after them.", "structure": {"cell": {"a": 8.346, "b": 8.441, "c": 8.536, "alpha": 60.49, "beta": 89.76, "gamma": 61.14}, "sites": [["Ni", "1a", 0, 0, 0], ["Ni", "1a", 0.4912, 0.022, 0.4825], ["Mn", "1a", 0.3554, 0.734, 0.629], ["Mn", "1a", 0.6333, 0.3086, 0.3411], ["Mn", "1a", 0.8414, 0.7401, 0.1203], ["Nb", "1a", 0.1354, 0.3088, 0.8394], ["P", "1a", 0.029, 0.2387, 0.2344], ["P", "1a", 0.2518, 0.5273, 0.4343], ["P", "1a", 0.4405, 0.816, 0.9334], ["P", "1a", 0.5517, 0.2207, 0.0354], ["P", "1a", 0.7377, 0.5327, 0.5174], ["P", "1a", 0.9483, 0.8222, 0.7325], ["O", "1a", 0.0134, 0.5812, 0.8103], ["O", "1a", 0.0499, 0.1935, 0.0725], ["O", "1a", 0.0994, 0.6997, 0.2425], ["O", "1a", 0.105, 0.8477, 0.6608], ["O", "1a", 0.1793, 0.4128, 0.5968], ["O", "1a", 0.2264, 0.0832, 0.3806], ["O", "1a", 0.2337, 0.0015, 0.9107], ["O", "1a", 0.3186, 0.636, 0.4871], ["O", "1a", 0.3821, 0.2065, 0.9809], ["O", "1a", 0.4132, 0.3321, 0.4332], ["O", "1a", 0.4254, 0.855, 0.7334], ["O", "1a", 0.4702, 0.6055, 0.0872], ["O", "1a", 0.5246, 0.4292, 0.8815], ["O", "1a", 0.5513, 0.1868, 0.2305], ["O", "1a", 0.5751, 0.7166, 0.531], ["O", "1a", 0.5848, 0.8634, 0.9629], ["O", "1a", 0.6815, 0.4025, 0.4867], ["O", "1a", 0.7467, 0.0309, 0.0588], ["O", "1a", 0.7532, 0.9655, 0.5867], ["O", "1a", 0.8161, 0.6388, 0.3697], ["O", "1a", 0.8749, 0.1999, 0.3014], ["O", "1a", 0.8941, 0.3624, 0.7175], ["O", "1a", 0.9372, 0.8538, 0.8964], ["O", "1a", 0.9683, 0.4725, 0.1485]], "relaxed_in": "r²SCAN+U (U = 2.4 eV on Ni and 1.7 eV on Mn)", "starting_structure": "a calculated one from the Materials Project"}, "values": {"electron_mass_mₑ": 2.1, "electron_masses_by_direction_mₑ": {"at 7° from [10−1]": 1.1, "at 8° from [101]": 3.2, "at 5° from the normal to the ac plane": 4.5}, "electron_density_of_states_mass_mₑ": 1.5, "effective_density_of_conduction_states_at_300_K_per_cm3": 4.6e+19, "conduction_bottom_at": "zone-boundary point k = (0.5, 0, −0.5)", "distance_to_the_next_conduction_band_of_its_spin_eV": 0.41, "distance_to_the_conduction_bottom_of_the_other_spin_eV": 0.11, "hole_mass_mₑ": 3.5, "hole_masses_by_direction_mₑ": {"at 19° from the normal to the ab plane": 3.0, "at 6° from the normal to the bc plane": 3.1, "at 14° from b": 4.8}, "hole_density_of_states_mass_mₑ": 2.3, "effective_density_of_valence_states_at_300_K_per_cm3": 8.8e+19, "valence_top_at": "zone-boundary point k = (0.5, 0, −0.5)", "distance_to_the_next_valence_band_of_its_spin_eV": 0.28, "distance_to_the_valence_top_of_the_other_spin_eV": 0.35}, "ground_state": {"method": "r²SCAN+U", "program": "dft", "energy_above_hull_meV_per_atom": 56, "magnetic_order": "ferrimagnetic", "kind_of_order_is_decided_in_this_method": false}, "notes_on_the_results": {"notes": ["The gap of these bands, 1.08 eV, is well under HSE06's, 2.67, but HSE06 can overstate the gaps of such compounds, so either may be the nearer.", "The remaining notes are on the crystal's structure and ground state.", "The crystal's relaxation began in space group R3 with 36 atoms in the primitive cell, and didn't keep that symmetry.", "The magnetic order is undecided, since the lowest states are too close to rank with confidence."], "on_the_method": {"known_error": "We have no test on magnets or on bands as narrow as its holes', whose masses depend strongly on the functional and the U, and whose real carriers often hop as small polarons."}}, "run_times": {"this_property": ["r²SCAN+U single point with band energies, 5 runs (36 atoms, 144 k-points, spin-polarised): from 3.1 min (bands at 63 k-points) to 6.5 min (bands at 320 k-points) on 16 vCPUs (AMD EPYC), summing to 26 min.", "BoltzTraP2, band interpolation and Boltzmann transport (36 atoms, 6 bands, 579 irreducible k-points): 5 s on 4 vCPUs (AMD EPYC).", "Together these used 7.1 vCPU-hours."]}}